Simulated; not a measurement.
{"formula": "C22H28Ag2N4O10S2", "space_group": "P-1", "property": "effective masses", "method": {"name": "r²SCAN+rVV10 without spin–orbit coupling or phonons, as the bare bands' conductivity masses, averaged over each edge's carriers at 300 K", "program": "The DFT code and BoltzTraP2 26.3.1", "known_error": "We have no test on bands as narrow as its holes', whose masses depend strongly on the functional, and whose real carriers often hop as small polarons, while in our tests the electrons' masses of 12 semiconductors were 8% off HSE06's."}, "notes": ["A carrier's mass is the harmonic mean over directions.", "The distance to the next band is the least at one k-point, among the states within 0.1 eV of the edge.", "A density-of-states mass gives the effective density of states at 300 K, and can lie under the conductivity mass where a band isn't parabolic.", "Values are capped at 50 mₑ. A heavier mass is only rough, and the interpolation's noise can make it far too light.", "Coordinates of k are in the reciprocal axes of the conventional cell.", "The remaining notes are on the crystal's structure and ground state.", "r²SCAN+rVV10 puts Cu's and Ag's filled d levels too high, so such a compound's gap is typically 0.6 to 1.1 eV too narrow, and can close."], "caution": "Some of these results are doubtful; see the notes after them.", "values": {"electron_mass_mₑ": 1.9, "electron_masses_by_direction_mₑ": {"at 4° from [10−1]": 0.75, "at 12° from [101]": 5.4, "at 2° from the normal to the ac plane": 22}, "electron_density_of_states_mass_mₑ": 3.1, "effective_density_of_conduction_states_at_300_K_per_cm3": 1.4e+20, "conduction_bottom_at": "zone-boundary point k = (0, 0.5, 0)", "distance_to_the_next_conduction_band_eV": 0.18, "hole_mass_mₑ": 29, "hole_masses_by_direction_mₑ": {"at 8° from [10−1]": 12, "at 20° from a": "over 50", "normal to the ac plane": "over 50"}, "hole_density_of_states_mass_mₑ": 13, "effective_density_of_valence_states_at_300_K_per_cm3": 1.1e+21, "valence_top_at": "zone-boundary point k = (0, 0.5, 0.5)", "distance_to_the_next_valence_band_eV": 0.12}, "structure": {"cell": {"a": 7.783, "b": 9.158, "c": 10.263, "alpha": 71.81, "beta": 76.46, "gamma": 72.95}, "sites": [["Ag", "2i", 0.1955, 0.4666, 0.0592], ["C", "2i", 0.0292, 0.3392, 0.3613], ["C", "2i", 0.0908, 0.6642, 0.5154], ["C", "2i", 0.0995, 0.9901, 0.0024], ["C", "2i", 0.1085, 0.4013, 0.7322], ["C", "2i", 0.2261, 0.5285, 0.4997], ["C", "2i", 0.2332, 0.3946, 0.6127], ["C", "2i", 0.3555, 0.5265, 0.3695], ["C", "2i", 0.3678, 0.6663, 0.2661], ["C", "2i", 0.4065, 0.6086, 0.7789], ["C", "2i", 0.4719, 0.3862, 0.3438], ["C", "2i", 0.4922, 0.6621, 0.146], ["O", "2i", 0.0075, 0.2554, 0.0711], ["O", "2i", 0.0571, 0.0099, 0.2563], ["O", "2i", 0.265, 0.9921, 0.5626], ["O", "2i", 0.3153, 0.0922, 0.0937], ["O", "2i", 0.4848, 0.9555, 0.3259], ["N", "2i", 0.0219, 0.4686, 0.2538], ["N", "2i", 0.3949, 0.4731, 0.877], ["H", "2i", 0.0745, 0.7729, 0.4332], ["H", "2i", 0.1353, 0.235, 0.3488], ["H", "2i", 0.1123, 0.3005, 0.8223], ["H", "2i", 0.1736, 0.0359, 0.9], ["H", "2i", 0.1666, 0.8661, 0.0421], ["H", "2i", 0.1523, 0.9781, 0.6249], ["H", "2i", 0.2848, 0.78, 0.2788], ["H", "2i", 0.3444, 1.0052, 0.6176], ["H", "2i", 0.312, 0.7153, 0.7995], ["H", "2i", 0.3352, 0.285, 0.6117], ["H", "2i", 0.3855, -0.0323, 0.4039], ["H", "2i", 0.4298, 0.0061, 0.2417], ["H", "2i", 0.4718, 0.2719, 0.4173], ["H", "2i", 0.4923, 0.2302, 0.9336], ["S", "2i", 0.1215, 0.0956, 0.1152]], "relaxed_in": "r²SCAN+rVV10", "starting_structure": "a measured one from the Crystallography Open Database"}, "ground_state": {"method": "r²SCAN+rVV10", "program": "dft", "energy_above_hull_meV_per_atom": 196, "magnetic_order": "none"}, "notes_on_the_results": {"notes": ["Holes, whose edge lies at the zone-boundary point k = (0, 0.5, 0.5): 11.8 mₑ at 8° from [10−1], 52 at 20° from a and 930 normal to the ac plane, with a harmonic mean of 28.6. Their density-of-states mass, with all bands and valleys, is 12.5 mₑ. At the edge's own wavevector, the next band lies 0.21 eV lower. Among the states within 0.1 eV of the edge, that vertical distance falls to about 0.12 eV.", "HSE06 puts the valence top at zone-boundary point k = (0, 0, 0.5), so the holes' masses may differ from these."]}, "run_times": {"this_property": ["r²SCAN+rVV10 single point with band energies, 6 runs (68 atoms, 18 k-points): from 14 s (bands at 1 k-point) to 79 s (bands at 320 k-points) on 16 vCPUs (AMD EPYC), summing to 4.8 min.", "BoltzTraP2, band interpolation and Boltzmann transport (68 atoms, 4 bands, 577 irreducible k-points): 6 s on 4 vCPUs (AMD EPYC).", "Together these used 77 vCPU-minutes."]}}